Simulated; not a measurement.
{"formula": "SrLaInO4", "space_group": "Pca2_1", "property": "point defect", "of": {"defect": "O vacancy", "site": ["O", "4a", 0.0281, 0.46, 0.7804]}, "method": {"name": "HSE06 supercell at one k-point, with the atoms held where r²SCAN left them after a search in PBEsol, and corrected for its size", "program": "VASP 6.6.1, with our DFT code for the band gap and the permittivities, and pydefect 0.10.1 for the correction", "known_error": "Seven anion vacancies' levels were 0.5 eV from measured ones on average."}, "notes": ["The remaining notes are on the crystal's structure and ground state.", "The gap in r²SCAN is typically 20 to 30% too narrow, by our tests."], "caution": "Some of these results are doubtful; see the notes after them.", "values": {"host_band_gap_eV": 4.31, "stable_charges": [2, 1, 0], "further_charges_may_be_stable": true, "transition_levels": [{"charges": "+2/+1", "above_valence_band_eV": 2.54, "below_conduction_band_eV": 1.77}, {"charges": "+1/0", "above_valence_band_eV": 2.74, "below_conduction_band_eV": 1.57}]}, "structure": {"cell": {"a": 12.557, "b": 5.945, "c": 5.86}, "sites": [["Sr", "4a", 0.1477, 0.2067, 0], ["La", "4a", 0.146, 0.6932, 0.4808], ["In", "4a", 0.0005, 0.2461, 0.4895], ["O", "4a", 0.0281, 0.46, 0.7804], ["O", "4a", 0.0324, 0.9511, 0.69], ["O", "4a", 0.1696, 0.3008, 0.4138], ["O", "4a", 0.1744, 0.7756, 0.0823]], "relaxed_in": "r²SCAN", "starting_structure": "a calculated one from the Materials Project"}, "ground_state": {"method": "r²SCAN", "program": "our DFT code", "energy_above_hull_meV_per_atom": 35, "magnetic_order": "none"}, "notes_on_the_results": {"notes": ["Charges from +2 to 0 were calculated, in a supercell of 112 atoms whose images lie 11.9 Å apart. There, at one mean-value k-point, away from Γ, VASP relaxed eight defect structures with PBEsol, and then, with r²SCAN, the best at each charge that the defect held. A relaxation stops, often at its first step in the second functional, once it is predicted to gain under 4 meV more in the first or 8 meV in the second, and that gain is counted. One that runs out of steps may have up to 50 meV left. The size correction (after Kumagai and Oba) uses a static permittivity of 17.6 to 17.9 by axis. Of three sites it is on the one that is lowest at a charge of +2, by 0.33 and 0.37 eV in PBEsol. Its other charges were started only there, and on another site its levels may differ. Of the four sites that O has, only three were calculated.", "VASP then ran HSE06 on three of the defect's structures and on the perfect cell, with the atoms held. Those are the states that were stable in r²SCAN or might become so, and the hybrid hasn't tested any other charge. The valence-band top is the perfect cell's highest level, moved by r²SCAN's step from its k-point to the true top, and the gap of 4.3 eV is HSE06's by our DFT code.", "As the Fermi level rises through the gap, the defect's charge goes from +2 to +1, then 0. (+2/+1) lies 2.54 eV above the valence-band top and 1.77 eV below the conduction-band bottom. (+1/0) lies 2.74 eV above the valence-band top and 1.57 eV below the conduction-band bottom. No negative state was found to be stable in the gap.", "Counting from the valence-band top, the study from r²SCAN's energies, in the same gap, has (+2/+1) at 2.46 eV; (+1/0) at 2.70 eV.", "At a charge of +2, its 2 nearest In (at first 2.16 Å away) move about 0.1 Å outwards, and its nearest Sr (at first 2.49 Å away) moves about 0.05 Å outwards. At a charge of +1, with one unpaired electron and 52% of the atoms' spin on two In and three O, its 2 nearest In (at first 2.16 Å away) move about 0.05 Å inwards, and its nearest Sr (at first 2.49 Å away) moves about 0.05 Å outwards. At a charge of 0, its 2 nearest In (at first 2.16 Å away) move about 0.25 Å inwards, and its nearest Sr (at first 2.49 Å away) moves about 0.05 Å outwards.", "No run was made at a negative charge, since the search stops where PBEsol shows no level of the defect's own for more electrons, so such a state isn't ruled out.", "The charge +1 is stable by only 0.10 eV, which is within this method's error, so it may not be stable at all. HSE06 often makes so wide a gap too narrow, by a few tenths of an eV or, in the widest, by over 2 eV, so levels may lie further from one edge or both than is given, and one just inside the true gap may be missed."]}, "run_times": {"this_property": ["Our DFT code, r²SCAN single point (28 atoms, 24 k-points): 27 s on 4 vCPUs (Intel Xeon 6975P-C).", "Our DFT code, HSE06 single point with band energies (28 atoms, 18 k-points, bands at 1 k-point): 2.5 min on 16 vCPUs (AMD EPYC).", "Our DFT code, r²SCAN single point with band energies (28 atoms, 75 k-points, bands at 4 k-points): 16 s on 4 vCPUs (AMD EPYC 9R05).", "Our DFT code, r²SCAN DFPT Γ-point phonons, permittivity and Born charges with their ground state (28 atoms, 24 k-points, further k-points of its own for the field's response): 7.1 min on 4 vCPUs (Intel Xeon 6975P-C).", "pydefect, finite-size charge corrections, 10 runs: 2 to 4 s each on 4 vCPUs (AMD EPYC), summing to 27 s.", "Its runs, timed or not, include those on the perfect crystal, and the semilocal search for the defect's structures."]}}